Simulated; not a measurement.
{"formula": "SrIn2P2", "space_group": "P6_3/mmc", "property": "band gap", "method": {"name": "HSE06, without phonons or spin–orbit coupling, but for the values that name the coupling", "program": "dft", "known_error": "In our tests on 150 semiconductors to which it gave 1 to 4 eV, HSE06 missed the measured gap by 0.3 eV on average, and was up to about 1 eV too narrow in ionic ones."}, "caution": "The crystal's structure or ground state is in some doubt; see the notes after the results.", "values": {"band_gap_eV": 1.02, "gap_type": "direct", "valence_top_at": "Γ", "conduction_bottom_at": "Γ", "least_direct_gap_eV": 1.02, "band_gap_with_spin_orbit_eV": 1.02}, "structure": {"cell": {"a": 4.106, "c": 17.854}, "sites": [["Sr", "2a", 0, 0, 0], ["In", "4f", "1/3", "2/3", 0.1722], ["P", "4f", "1/3", "2/3", 0.6087]], "relaxed_in": "r²SCAN+rVV10", "starting_structure": "a measured one from the Crystallography Open Database"}, "ground_state": {"method": "r²SCAN+rVV10", "program": "dft", "energy_above_hull_meV_per_atom": 0, "band_gap_eV": 0.79, "magnetic_order": "none"}, "notes_on_the_results": {"notes": ["Spin–orbit coupling doesn't change the gap in r²SCAN on this structure, and so is taken not to change HSE06's.", "The remaining notes are on the crystal's structure and ground state.", "Learned potentials relaxed some other structures of this formula and put them higher, and DFT didn't calculate them, so one may still be lower."]}, "run_times": {"this_property": ["HSE06 single point with band energies (10 atoms, 98 k-points, bands at 1 k-point): 37 s on 16 vCPUs (AMD EPYC).", "r²SCAN single point, 2 runs (10 atoms): 4 s (72 k-points) and 6 s (243 k-points) on 4 vCPUs (AMD EPYC).", "r²SCAN single point with band energies, 2 runs (10 atoms, 128 k-points): 7 s (bands at 13 k-points) and 13 s (bands at 66 k-points) on 4 vCPUs (AMD EPYC).", "r²SCAN+SOC single point with band energies (10 atoms, 98 k-points, with a search for the band edges): 53 s on 16 vCPUs (AMD EPYC).", "Together these used 26 vCPU-minutes.", "Of these, the runs added for a study of the band edges with spin–orbit coupling used 16 vCPU-minutes."]}}